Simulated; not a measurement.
{"formula": "Pd2MnIn", "space_group": "Fm-3m", "property": "pair of antisites", "of": {"defect": "In and Mn on each other's sites", "charge": 0}, "method": {"name": "r²SCAN supercell, relaxed in a fixed cell", "program": "dft", "known_error": "It wasn't checked against measurement; in our tests larger cells changed it by up to 0.52 eV, and may change it by more where the two atoms aren't neighbours or leave their sites."}, "notes": ["Two nearby atoms of unlike elements, from among In, Mn and Pd, were exchanged in a ferromagnetic supercell of 64 atoms that repeats every 11.0 Å, and all atoms were relaxed in the fixed cell.", "The remaining notes are on the crystal's structure and ground state.", "r²SCAN can give a metal moments that are too large, or that the real one lacks, and can choose the wrong order."], "caution": "The crystal's structure or ground state is in some doubt; see the notes after the results.", "values": {"energy_to_exchange_two_nearby_atoms_eV": 0.4}, "structure": {"cell": {"a": 6.376}, "sites": [["Pd", "8c", 0.25, 0.25, 0.25], ["Mn", "4a", 0, 0, 0], ["In", "4b", 0.5, 0.5, 0.5]], "relaxed_in": "r²SCAN", "starting_structure": "a calculated one from the Materials Project"}, "ground_state": {"method": "r²SCAN", "program": "dft", "energy_above_hull_meV_per_atom": 0, "magnetic_order": "ferromagnetic", "kind_of_order_is_decided_in_this_method": false}, "notes_on_the_results": {"notes": ["The cheapest pair is In–Mn (3.19 Å), whose exchange takes 0.40 eV.", "The mean distance to the atoms that were nearest to each site goes from 2.76 to 2.73 Å with Mn on In's site (8 Pd) and from 2.76 to 2.77 Å with In on Mn's site (8 Pd).", "The exchanged atoms' moments: Mn −4.3 μB, against +4.2 on its own site. Each is counted in a sphere whose size follows the atom's shortest bond, so part of a change can come from that. It changes the crystal's net moment by −9.12 μB.", "The final run's finer k-points raised the swap's energy by 0.10 eV, which is included. A learned potential (PET-OMat) gave DFT its first guesses, and found no other low minimum by pushing the atoms around this pair, leaving aside any in which it goes back. Also relaxed: Mn–Pd (2.76 Å), 0.88 eV higher. That comparison is only on the relaxation's coarser k-points. A further pair was relaxed only with that potential, which puts In–Pd (2.76 Å) higher, though it can misrank them.", "The remaining notes are on the crystal's structure and ground state.", "The magnetic order is undecided, since the lowest states are too close to rank with confidence."]}, "run_times": {"this_property": ["The learned potential PET-OMat, relaxations of a supercell with an antisite pair (64 atoms, 3 defect positions): 34 s on 16 vCPUs (AMD EPYC).", "r²SCAN relaxation in a fixed cell, 5 runs (64 atoms, 3×3×3 k-mesh, spin-polarised): from 71 s (3 steps) to 2.8 min (5 steps) on 16 vCPUs, summing to 8.0 min.", "r²SCAN single point, 5 runs (64 atoms, spin-polarised): from 66 s (3×3×3 k-mesh) to 6.1 min (6×6×6 k-mesh) on 16 vCPUs, summing to 13 min.", "r²SCAN single point, 2 runs (4 atoms, spin-polarised): 4 s (432 k-points) and 16 s (3,456 k-points) on 4 vCPUs.", "Together these used 5.9 vCPU-hours.", "Its runs, timed or not, include those on the perfect crystal."]}}